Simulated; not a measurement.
{"formula": "LaRh2In4", "space_group": "Pnma", "property": "electric field gradients and quadrupole couplings", "method": {"name": "r²SCAN", "program": "dft", "known_error": "In our tests on 74 crystals, 83 quadrupole couplings of various elements lay typically 10% from the measured ones, and within 25% four times in five, though small ones can be far off."}, "notes": ["The gradients are for atoms at rest. Vzz is the tensor's principal value of largest size. A coupling is the size of eQVzz/h, for the isotope's tabulated quadrupole moment Q (Stone, IAEA, INDC(NDS)-0833, 2021). A site's number counts its element's sites in the structure's order.", "Spin–orbit coupling is left out, which can move the gradients at and beside In. In our tests it moved some heavy elements' by next to nothing, and Bi's in Bi₂Se₃ by over half."], "caution": "Some of these results are doubtful; see the notes after them.", "values": {"sites": {"La": {"Vzz_1e21_V_per_m2": 8.22, "asymmetry": 0.92, "isotope": "139La", "quadrupole_coupling_size_MHz": 40.9, "highest_NQR_line_MHz": 7.97}, "Rh1": {"Vzz_1e21_V_per_m2": 1.78, "asymmetry": 0.38}, "Rh2": {"Vzz_1e21_V_per_m2": -3.52, "asymmetry": 0.22}, "In1": {"Vzz_1e21_V_per_m2": -10.5, "asymmetry": 0.91, "Vzz_axis": "at 13° to its shortest bond (to Rh)", "isotope": "115In", "quadrupole_coupling_size_MHz": 197, "highest_NQR_line_MHz": 30.5}, "In2": {"Vzz_1e21_V_per_m2": 8.05, "asymmetry": 0.32, "Vzz_axis": "at 41° to its shortest bond (to Rh)", "isotope": "115In", "quadrupole_coupling_size_MHz": 150, "highest_NQR_line_MHz": 24.8}, "In3": {"Vzz_1e21_V_per_m2": -5.19, "asymmetry": 0.61, "Vzz_axis": "at 43° to its shortest bond (to Rh)", "isotope": "115In", "quadrupole_coupling_size_MHz": 96.9, "highest_NQR_line_MHz": 15.7}, "In4": {"Vzz_1e21_V_per_m2": 11.4, "asymmetry": 0.12, "Vzz_axis": "at 88° to its shortest bond (to Rh)", "isotope": "115In", "quadrupole_coupling_size_MHz": 214, "highest_NQR_line_MHz": 35.6}}}, "structure": {"cell": {"a": 18.462, "b": 4.572, "c": 7.179}, "sites": [["La", "4c", 0.1395, 0.25, 0.0322], ["Rh", "4c", 0.2172, 0.25, 0.5406], ["Rh", "4c", 0.4606, 0.25, 0.7462], ["In", "4c", 0.0704, 0.25, 0.5], ["In", "4c", 0.3063, 0.25, 0.2404], ["In", "4c", 0.3144, 0.25, 0.8347], ["In", "4c", 0.4661, 0.25, 0.3481]], "relaxed_in": "r²SCAN", "starting_structure": "a calculated one from the Alexandria database"}, "ground_state": {"method": "r²SCAN", "program": "dft", "energy_above_hull_meV_per_atom": 43, "magnetic_order": "none"}, "notes_on_the_results": {"notes": ["By Löwdin's projections, In1's p orbital along the axis of Vzz holds 0.69 electrons, and the two across it 0.59 each on average; In2's p orbital along the axis of Vzz holds 0.64 electrons, and the two across it 0.71 each on average; In4's p orbital along the axis of Vzz holds 0.58 electrons, and the two across it 0.70 each on average. These counts move charge from anions to cations, so they compare only between sites with like neighbours, and to about 0.03 electron. In our tests an imbalance of under 0.2 electron followed the gradient poorly.", "At La, Rh1 and Rh2, a coarser mesh of k-points may change the gradient by up to a quarter, or by 0.04 × 10²¹ V/m² where it is small.", "Where the asymmetry is near 1, Vzz's sign and axis say little."]}, "run_times": {"this_property": ["r²SCAN single point with electric field gradients, 2 runs (28 atoms): 25 s (160 k-points) and 38 s (100 k-points) on 16 vCPUs.", "r²SCAN single point (28 atoms, 140 k-points): 1.9 min on 16 vCPUs (Intel Xeon).", "Together these used 47 vCPU-minutes."]}}